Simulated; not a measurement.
{"formula": "TaVFe2Sb2", "space_group": "Pm", "property": "Bader charges", "method": {"name": "r²SCAN, with Bader's analysis of the density", "program": "our DFT code", "known_error": "In our tests on over 100 crystals, our DFT code's and VASP's mean charges of an element differed by 0.01 e in the median, and by about 0.3 e at most, in perchlorates, where our DFT code's match a calculation with all the electrons."}, "notes": ["Sites are numbered by element in the order of the structure's list, and are given only where an element's atoms differ by 0.05 e or more.", "A Bader charge is not an oxidation state: in a salt it's usually smaller, and in an alloy it also counts how the atoms share the space.", "Our own script averages the atoms' charges, and gives any maximum of the density on a bond between two like atoms of a non-metal or metalloid to those atoms.", "The values leave out spin–orbit coupling.", "The remaining notes are on the crystal's structure and ground state.", "r²SCAN puts the magnetic metals Cr, Fe and Co too low in energy beside many of their compounds, so one that has been made can seem unstable, most of all where that element is among its competing phases.", "r²SCAN's large moments can open a gap in a chalcogenide or pnictide of Fe, Co or Ni that is really a metal, as FeSe is, though a real gap may also be over twice as wide.", "r²SCAN can choose the wrong magnetic order, or give one to a crystal that really has none."], "caution": "The crystal's structure or ground state is in some doubt; see the notes after the results.", "structure": {"cell": {"a": 8.281, "b": 4.146, "c": 12.423, "beta": 109.47}, "sites": [["Ta", "1a", 0, 0, 0], ["Ta", "1a", 0.2502, 0, 0.4991], ["Ta", "1a", 0.5015, 0, 0.0007], ["Ta", "1b", 0.1247, 0.5, 0.7488], ["V", "1a", 0.7513, 0, 0.5008], ["V", "1b", 0.3756, 0.5, 0.2511], ["V", "1b", 0.6272, 0.5, 0.7511], ["V", "1b", 0.876, 0.5, 0.25], ["Fe", "1a", 0.0594, 0, 0.6228], ["Fe", "1a", 0.3145, 0, 0.1272], ["Fe", "1a", 0.5661, 0, 0.6255], ["Fe", "1a", 0.814, 0, 0.1279], ["Fe", "1b", 0.188, 0.5, 0.3728], ["Fe", "1b", 0.4405, 0.5, 0.8739], ["Fe", "1b", 0.687, 0.5, 0.3751], ["Fe", "1b", 0.9344, 0.5, 0.8739], ["Sb", "1a", 0.1259, 0, 0.2499], ["Sb", "1a", 0.3788, 0, 0.7491], ["Sb", "1a", 0.6264, 0, 0.2525], ["Sb", "1a", 0.872, 0, 0.7485], ["Sb", "1b", 0.2516, 0.5, 0.0018], ["Sb", "1b", 0.5037, 0.5, 0.5007], ["Sb", "1b", 0.7511, 0.5, 0.0015], ["Sb", "1b", 0.9964, 0.5, 0.497]], "relaxed_in": "r²SCAN", "starting_structure": "a calculated one from the Open Quantum Materials Database"}, "values": {"mean_charges_e": {"Ta": 1.15, "V": 1.01, "Fe": -0.71, "Sb": -0.37}, "charges_of_unlike_sites_e": {"Fe1": -0.76, "Fe2": -0.7, "Fe3": -0.66, "Fe4": -0.71, "Fe5": -0.71, "Fe6": -0.76, "Fe7": -0.58, "Fe8": -0.76}, "mean_basin_volumes_Å3": {"Ta": 15.4, "V": 11.7, "Fe": 14.2, "Sb": 22.5}}, "ground_state": {"method": "r²SCAN", "program": "our DFT code", "energy_above_hull_meV_per_atom": 48, "magnetic_order": "ferrimagnetic"}, "notes_on_the_results": {"notes": ["The remaining notes are on the crystal's structure and ground state.", "The ground state's band edges weren't searched for again with spin–orbit coupling, so its gap with that may be too wide."]}, "run_times": {"this_property": ["Our DFT code, r²SCAN single point with Bader charges (24 atoms, 120 k-points, spin-polarised): 7.0 min on 16 vCPUs (AMD EPYC)."]}}